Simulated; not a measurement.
{"formula": "Sc5HfGa3", "space_group": "P6_3/mcm", "property": "relaxed structure and formation energy", "method": {"name": "r²SCAN", "program": "dft", "known_error": "On alloys and other crystals with few anions or none in our tests, it missed measured formation enthalpies by 0.05 eV per atom and volumes by 1.5% on average. Its competing phases and elements may have used any of our builds. Put on one zero, their energies agreed within 0.13 meV per atom in nine of ten, but about one magnetic run in fifty ended in another state."}, "notes": ["A learned potential took the relaxation's first steps, and DFT finished it. No distortion of lower symmetry was looked for, except any that an order of spins or orbitals brings, so the crystal may be unstable against one.", "The values with spin–orbit coupling rest on a further run, with no atom moved and the spins started along c. All the others leave it out.", "The hull is built from a list of measured and predicted phases of these elements, in the same method. Most of those were relaxed by a learned potential and then loosely by DFT, which in a few left the potential's cell as it was.", "In our tests the cohesive energies of 22 transition metals missed by 0.4 eV per atom on average, and a compound carries its elements' errors in proportion.", "The states at the Fermi level are averaged over about 0.1 eV.", "A label such as Sc1 counts that element's sites, in the structure's order.", "The formation energy is relative to hcp Sc (ferromagnetic in r²SCAN, unlike the real metal; the moments lower that metal by about 40 meV per Sc atom), hcp Hf and α-Ga.", "Our list of phases has no other structure of this formula, so none was compared."], "caution": "Some of these results are doubtful; see the notes after them.", "structure": {"cell": {"a": 8.302, "c": 6.065}, "sites": [["Sc", "4d", "1/3", "2/3", 0], ["Sc", "6g", 0.3321, 0, 0.25], ["Hf", "2b", 0, 0, 0], ["Ga", "6g", 0.6676, 0, 0.25]], "relaxed_in": "r²SCAN", "before_relaxation": {"source": "a calculated one from the Alexandria database", "space_group": "P6_3/mcm", "cell": {"a": 8.348, "c": 6.045}, "sites": [["Sc", "4d", "1/3", "2/3", 0], ["Sc", "6g", 0.3312, 0, 0.25], ["Hf", "2b", 0, 0, 0], ["Ga", "6g", 0.6655, 0, 0.25]]}}, "values": {"formation_energy_eV_per_atom": -0.501, "energy_above_hull_meV_per_atom": 37, "cohesive_energy_eV_per_atom": 4.39, "band_gap_eV": 0.0, "states_at_fermi_level_per_eV_per_atom": 0.78, "unenhanced_sommerfeld_coefficient_mJ_per_K2_per_mol_of_atoms": 1.83, "density_g_per_cm3": 5.62, "volume_Å3_per_atom": 20.11, "magnetic_order": "ferromagnetic", "kind_of_order_is_decided_in_this_method": false, "net_moment_μB_per_formula_unit": 3.12, "formation_energy_with_spin_orbit_eV_per_atom": -0.501, "band_gap_with_spin_orbit_eV": 0.0, "states_at_fermi_level_with_spin_orbit_per_eV_per_atom": 0.78, "dimensions_of_bonding": 3, "is_polar": false, "nearest_neighbours_Å": {"Sc–Ga": 2.76, "Hf–Hf": 3.03, "Sc–Sc": 3.03}, "neighbours": {"Sc1": "8 Sc (2 at 3.03 and 6 at 3.16 Å) and 6 Ga at 3.16 Å", "Sc2": "5 Ga (2 at 2.76, 1 at 2.79 and 2 at 3.03 Å), 2 Hf at 3.15 Å and 4 Sc at 3.16 Å", "Hf": "2 Hf at 3.03 Å, 6 Sc at 3.15 Å and 6 Ga at 3.15 Å", "Ga": "9 Sc at 2.76 to 3.16 Å and 2 Hf at 3.15 Å"}, "lowest_mixture_of_other_formulas": [{"formula": "Sc3Ga2", "space_group": "I4/mcm", "share_of_atoms": 0.593, "formation_energy_eV_per_atom": -0.643, "structure_is_from": "the Materials Project"}, {"formula": "Sc2Ga", "space_group": "P6_3/mmc", "share_of_atoms": 0.289, "formation_energy_eV_per_atom": -0.543, "structure_is_by_analogy": true}, {"formula": "ScHf15", "space_group": "P-6m2", "share_of_atoms": 0.118, "formation_energy_eV_per_atom": -0.004, "structure_is_by_analogy": true}], "energy_above_that_mixture_meV_per_atom": 37}, "notes_on_the_results": {"notes": ["The magnetic order is undecided, since the lowest states are too close to rank with confidence. DFT often gives a metal weak moments that the real one lacks, so this one's may not be real."]}, "run_times": {"relaxation_and_ground_state": ["The learned potential PET-MAD, first guess at the structure, which DFT may not use (18 atoms): 8 s on 4 vCPUs (Intel Xeon).", "r²SCAN single point, 2 runs (18 atoms): 23 s (175 k-points, light settings) and 33 s (36 k-points, spin-polarised) on 4 vCPUs (Intel Xeon).", "r²SCAN single point, 45 runs (18 atoms, spin-polarised): from 8 s to 2.2 min (both of those: 175 k-points, light settings) on 16 vCPUs, summing to 27 min.", "r²SCAN relaxation, 3 runs (18 atoms, spin-polarised): from 42 s (288 k-points, 6 steps) to 59 s (150 k-points, 6 steps) on 16 vCPUs, summing to 2.5 min.", "r²SCAN single point, 11 runs (18 atoms, 175 k-points, spin-polarised, light settings): 1.7 to 9.8 min each on 16 vCPUs, summing to 43 min.", "r²SCAN single point with band energies (18 atoms, 288 k-points, bands at 78 k-points, spin-polarised): 93 s on 16 vCPUs (Intel Xeon).", "r²SCAN single point with density of states (18 atoms, 80 k-points, 640-point k-mesh for the density of states, spin-polarised): 18 s on 16 vCPUs (AMD EPYC).", "r²SCAN+SOC single point with density of states (18 atoms, 80 k-points, 640-point k-mesh for the density of states): 2.4 min on 16 vCPUs (Intel Xeon).", "Together these used 21 vCPU-hours."]}}